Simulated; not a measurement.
{"step": "AlI* → Al* + I*", "covered_by": "P*, 8 in the cell, or 7.9 a nm²", "face": "RhAl(110)", "about": "Part of a network of reactions for the thermal atomic layer deposition of RhAl on itself. The slab was cut from the crystal at rev-vdW-DF2's lattice (a = 2.990 Å), and is 6.4 Å thick, with its lowest 50% of atoms held and Al and Rh outermost. In rev-vdW-DF2 it had the lowest surface energy of 8 endings of 5 low-index faces that aren't polar, each in its smallest cell, at chemical potentials midway between those of the film's equilibria with its two neighbouring solids. In rev-vdW-DF2's tests of this slab with Cl, CO and an adatom, a finer k-mesh than the energies' moved an energy of adsorption by up to 0.04 eV (2.3%), a wider cell (where the site was the same) by 0.009 eV (0.5%), and more held layers by 0.06 eV (3.7%), where the percentages are of those energies' mean size.", "method": "Plane-wave PAW DFT in our DFT code. rev-vdW-DF2 made the structures and vibrations, from starts that learned potentials proposed, and r²SCAN+rVV10, optB88-vdW and RPBE are single points on those structures. optB88-vdW is close kin to rev-vdW-DF2, so their agreement shows little. RPBE has no dispersion, so it binds large fragments too weakly, to the slab and to each other. A star marks what is adsorbed. Energies are electronic, with no zero-point energy unless they say so. PET-MAD ran with D3 dispersion. The slab is Al32Rh32, with its lowest 32 atoms held, in a cell of 1.01 nm² by 25 Å, with a dipole correction. Its k-mesh is 2×2 shifted for structures and 3×3 for energies, which are extrapolated from a Gaussian smearing of 0.2 eV. Each energy had a search for lower electronic states. rev-vdW-DF2's also tested for a magnet, and the other methods have spin only where it found one. In a bond or a structure the slab's atoms are marked (s) and the layer's (l), and z is from the slab's highest atom under the layer alone. Atoms count as bonded within 1.22 times the sum of their covalent radii plus 0.1 Å, and hollows of different stacking aren't told apart. Wavenumbers are with the slab held still, so by the reduced mass the stretch of a bond to one of its atoms is too low, by up to about half where that atom is much the lighter. The layer is held still too, so the stretch of a heavy atom's bond to one of its light atoms can be several times too low. The layer serves as the surface. Its atoms stay near their places in the lowest arrangement found in which all touch the slab, and none of the slab's moves by over about 1.8 Å. Each energy is taken against that layer alone. Whatever the equation names is added to the whole layer. Whether such a layer would form, or last at a process's temperature, isn't tested here. Each reactant and product is at its lowest found, in a cell of its own with the whole layer.", "the_layer_alone_in_rev-vdW-DF2": {"copies_by_their_bonds": {"P to 2 Al and 1 Rh": 4, "P to 1 Al and 1 Rh": 4}, "contacts_of_bonding_length_between_copies": {"P–P": 8}}, "search": "The learned potential PET-MAD began 18 scans and 40 guesses with the bonds half made, and refined the lowest. DFT tried 3 of its lowest paths, and a lower one may exist. Moves between sites are taken to be faster than the step.", "known_errors": ["Against 15 barriers of small molecules on Ru, Rh, Ir and NiAl, derived from measurements (three are those of functionals that match molecular beams, one of them RPBE), the mean absolute error was 0.41 eV (46% of the mean size) in rev-vdW-DF2, 0.50 (55%) in r²SCAN+rVV10, 0.35 (39%) in optB88-vdW and 0.16 (18%) in RPBE. On average rev-vdW-DF2 put the 7 from the gas 0.56 eV (77%) too low, the 5 splittings on the surface 0.29 eV (31%) too low and the 3 recombinations 0.28 eV (22%) too high. In rev-vdW-DF2, 29 differences between them of over 0.2 eV (0.87 on average) were 58% off, and 86% had the right sign. So rev-vdW-DF2 missed our pass mark (0.2 eV and 25%, with differences under 50% off and 85% right in sign). RPBE met it. Trends between faces are barely tested. No measured case had a halogen, a precursor or a large ligand, or was on Mo or a silicide.", "In all 26 whole reactions that were checked against tabulated enthalpies (of metal halides, carbonyls and RuO₄), all four methods put the way from the gaseous precursor to the film too far uphill, by a mean 1.6 to 1.9 eV a molecule (47% to 57% of the mean size). Their spread doesn't show this error, and how it's shared among the steps is unknown.", "That check is of clean faces. Among spectators only two values were checked, water's binding among O on Ru and CO's barrier to burning among O on Rh (with 0.44 of a layer, against the measured 0.5), and the mean absolute error was 0.18 eV (20% of the mean size) in rev-vdW-DF2, 0.33 (37%) in r²SCAN+rVV10, 0.18 (21%) in optB88-vdW and 0.27 (30%) in RPBE. These are too few for a pass.", "A lower arrangement may exist. A fragment that is no step's reactant has seldom had such a start.", "Of 161 random states and tops on covered faces, a search twice as long from another seed found one lower by over 0.1 eV for 29 (18%), by 1.12 eV at most, and only a higher one for 25. It found one for 1 of the 2 that had none.", "In 14 random cases with no spin in the narrower cells, VASP's r²SCAN+rVV10 gave the saddles' heights over their two ends within 0.008 eV of this program's on average (1.0% of their mean size), and 0.04 eV at worst."], "outcome": "The top is a saddle that was converged on DFT's forces, with a negative curvature along its mode. DFT relaxations from its two sides gave the structures before and after it. Those could stop at 0.05 eV/Å, so either may be a shelf and no true minimum.", "top_above_the_reactants_eV": {"covered": {"rev-vdW-DF2": 1.4, "r²SCAN+rVV10": 1.57, "optB88-vdW": 1.43, "RPBE": 1.43, "range": "0.17 eV, 12% of their mean size (0.17 eV without RPBE)"}, "clean": {"rev-vdW-DF2": 0.44, "r²SCAN+rVV10": 0.5, "optB88-vdW": 0.46, "RPBE": 0.71}}, "top_above_the_free_molecule_eV": {"covered": {"rev-vdW-DF2": -0.94, "r²SCAN+rVV10": -1.2, "optB88-vdW": -0.84, "RPBE": -0.17, "range": "1.03 eV, 131% of their mean size (0.36 eV without RPBE)", "signs": "agree"}, "clean": {"rev-vdW-DF2": -2.66, "r²SCAN+rVV10": -3.12, "optB88-vdW": -2.57, "RPBE": -1.98}}, "top_above_the_products_eV": {"covered": {"r²SCAN+rVV10": 0.54, "optB88-vdW": 0.76, "RPBE": 0.59}, "clean": {"rev-vdW-DF2": 0.44, "r²SCAN+rVV10": 0.47, "optB88-vdW": 0.38, "RPBE": 0.28}}, "reaction_energy_eV": {"covered": {"r²SCAN+rVV10": 1.03, "optB88-vdW": 0.67, "RPBE": 0.84, "signs": "agree"}, "clean": {"rev-vdW-DF2": 0.01, "r²SCAN+rVV10": 0.03, "optB88-vdW": 0.09, "RPBE": 0.42}}, "rise_of_the_top_from_the_clean_face_eV": {"rev-vdW-DF2": 1.72, "r²SCAN+rVV10": 1.92, "optB88-vdW": 1.73, "RPBE": 1.82, "range": "0.20 eV, 11% of their mean size (0.20 eV without RPBE)", "signs": "agree"}, "rates": {"about": "By transition-state theory, at kT/h over the highest in free energy of the top and the two sides, with no tunnelling, diffusion or count of equivalent paths. Where two fragments meet, a constant is per site, and is to be multiplied by both coverages. The adsorbate's atoms vibrate harmonically on a rigid slab, with imaginary modes and those under 50 cm⁻¹ raised to that, which understates the entropy of what is loosely bound. They leave out the layer's own vibrations and the entropy of its arrangements.", "°C": [200, 300, 400], "forward": {"rev-vdW-DF2_zero_point_change_to_the_top_eV": -0.01, "rev-vdW-DF2_prefactor_over_the_top_at_300_°C_per_s": "1.8e+12", "log10_rate_constant_per_s": {"rev-vdW-DF2": [-2.6, 0.0, 1.9], "r²SCAN+rVV10": [-4.3, -1.4, 0.6], "optB88-vdW": [-2.9, -0.2, 1.6], "RPBE": [-2.9, -0.2, 1.6], "range": [1.7, 1.4, 1.3], "range_without_RPBE": [1.7, 1.4, 1.3]}}, "backward": {"rev-vdW-DF2_zero_point_change_to_the_top_eV": 0.01, "rev-vdW-DF2_prefactor_over_the_top_at_300_°C_per_s": "9.0e+11", "log10_rate_constant_per_s": {"rev-vdW-DF2": [4.9, 6.1, 6.9], "r²SCAN+rVV10": [6.1, 7.1, 7.8], "optB88-vdW": [3.8, 5.2, 6.2], "RPBE": [5.5, 6.6, 7.4], "range": [2.3, 1.9, 1.6], "range_without_RPBE": [2.3, 1.9, 1.6]}}, "from_the_gas": {"about": "Of an ideal gas that is trapped at every collision, and then either leaves or takes this step, on 15 sites a nm².", "collisions_per_site_and_s_at_10_Pa": [6500.0, 5900.0, 5500.0], "log10_chance_per_collision": {"rev-vdW-DF2": [0.0, 0.0, 0.0], "r²SCAN+rVV10": [0.0, 0.0, 0.0], "optB88-vdW": [0.0, 0.0, 0.0], "RPBE": [-3.3, -3.4, -3.5], "range": [3.3, 3.4, 3.5], "range_without_RPBE": [0.0, 0.0, 0.0]}}}, "in_rev-vdW-DF2": {"apart": {"AlI*": "Al to 2 Al and 2 P and 2 Rh", "Al*": "Al to 1 Al and 2 P and 2 Rh", "I*": "I to 1 Al"}, "along_the_path": {"before": {"eV_against_the_top_on_the_structures_mesh": -1.42, "parting_Al1–I2_Å": 2.53, "bonded": "Al to 2 Al and 2 P and 2 Rh"}, "top": {"eV_against_the_top_on_the_structures_mesh": 0.0, "parting_Al1–I2_Å": 4.03, "bonded": "Al to 2 Al and 2 P and 2 Rh; I to 1 P"}, "after": {"eV_against_the_top_on_the_structures_mesh": -0.07, "parting_Al1–I2_Å": 5.0, "bonded": "Al to 2 Al and 2 P and 2 Rh; I to 1 P"}}, "at_the_top": {"bonds_to_the_slab_Å": {"Al1–P(l)": [2.38, 2.39], "Al1–Rh(s)": [2.49, 2.51], "Al1–Al(s)": [2.85, 3.01], "I2–P(l)": [2.63]}, "bader_charge_e": 1.36, "bader_charges_e": {"Al1": 1.6, "I2": -0.23}, "work_function_eV": {"the_layer_alone": 5.03, "with_it": 5.05}, "wavenumbers_cm-1": "33i 37 88 207 265 325", "structure_Å": "Al1 0.00 0.00 1.91; I2 -3.54 0.57 3.75; Al(s) -1.67 1.23 -0.04; Al(s) 1.83 -1.25 -0.13; Rh(s) -0.81 -1.23 -0.09; Rh(s) 0.93 1.22 -0.07; P(l) 2.24 0.80 2.15; P(l) -0.03 -2.37 2.13; P(l) -4.69 2.11 1.95"}}, "doubts": ["Some of these results are doubtful; see the notes after them."], "notes_on_the_results": {"doubts": ["AlI* moves an atom of the slab or the layer by 1.16 Å, so it doesn't simply lie on the face as that was cut.", "Al* moves distant atoms of the slab or the layer by up to 0.49 Å, so its energy may include a change of the face itself.", "The top moves an atom of the slab or the layer by 1.15 Å, so it doesn't simply lie on the face as that was cut.", "The top is taken against the reactant's rearranged layer too."]}, "run_times": ["a search for a fragment's layers with the learned potential PET-MAD (82 atoms): 1,605 s on 16 vCPUs (AMD EPYC).", "anneals by molecular dynamics, and relaxations with a learned potential, and not DFT (72 atoms): 125 s on one shared H100.", "relaxations with a learned potential, and not DFT (72 atoms): 2 s on one shared H100.", "rev-vdW-DF2 relaxation of a slab in our DFT code, 5 runs (72 atoms): 60 to 104 s each on 16 vCPUs (AMD EPYC, Intel Xeon).", "rev-vdW-DF2 single point on a slab in our DFT code, with a search for lower electronic states, 6 runs (72 to 74 atoms): 23 to 229 s each on 16 vCPUs (AMD EPYC, Intel Xeon).", "a search for a fragment's poses with the learned potential PET-MAD (74 atoms): 134 s on 16 vCPUs (AMD EPYC).", "a search for a step's saddles with the learned potential PET-MAD (74 atoms): 529 s on 16 vCPUs (AMD EPYC).", "rev-vdW-DF2 search for a saddle and its ends in our DFT code, with the learned potential PET-MAD choosing the steps (74 atoms): 1,518 s on 16 vCPUs (Intel Xeon).", "r²SCAN+rVV10 single point on a slab in our DFT code, with a search for lower electronic states, 3 runs (72 to 74 atoms): 113 to 292 s each on 16 vCPUs (Intel Xeon).", "optB88-vdW single point on a slab in our DFT code, with a search for lower electronic states, 3 runs (72 to 74 atoms): 55 to 71 s each on 16 vCPUs (Intel Xeon).", "RPBE single point on a slab in our DFT code, with a search for lower electronic states, 3 runs (72 to 74 atoms): 22 to 49 s each on 16 vCPUs (AMD EPYC, Intel Xeon).", "rev-vdW-DF2 force constants of an adsorbate by finite differences in our DFT code (74 atoms): 157 s on 16 vCPUs (AMD EPYC)."]}